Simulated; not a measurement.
{"material": "amorphous Si₈₁Al₁₉ oxynitride with 70% N", "family": "silicate glasses and oxynitrides", "design": {"base": "Si", "second": "Al", "second_percent": 19, "third": null, "third_percent": 0, "fourth": null, "fourth_percent": 0, "nitrogen": 70}, "nominal_atomic_percent": {"Al": 7.88, "N": 40.97, "O": 17.56, "Si": 33.59}, "method": "The learned potential PET-MAD-S 1.6 cooled 6 melts of about 100 atoms (starting temperature 3900 to 4200 K) at 86 to 93 K/ps, with its pressure corrected to DFT's, to 45% of their starting temperature, and then to 300 K in a few ps. r²SCAN+rVV10 then relaxed each glass's atoms and volume at 0 K. Springs kept the hot anions from pairing. So fast a quench leaves more disorder than a real glass has, and the composition may really crystallise or unmix. VASP then calculated the cells in r²SCAN+rVV10 at one k-point, without spin. A cell counts as relaxed if no force is over 0.15 eV/Å. A learned potential proposes how the ions follow a strain or a field, and directions in which it slides are pinned. That can leave one cell's modulus a fifth too high. The moduli are Voigt's averages, an upper bound. Neighbours are counted within 1.32 times the cation's usual distance to its three nearest anions, and their means are over the cations. The mean bond length averages each kind of bond's median. The formation energy is from the elements' crystals and molecules, whose runs had their own cutoff and k-meshes, with no correction. The electrons' responses are plain r²SCAN's. The spectrum is of independent electrons on a finer mesh, with the empty bands raised by HSE06's shift. Tauc's line is fitted where α is 30,000 to 200,000 per cm, and no gap is given where it ends well below the cells' lowest transitions. The index is at 633 nm, from ε∞ in a finite field, with that spectrum's dispersion.", "check_against_measurements": {"summary": "Against measurements on dense films and bulk glasses of oxides and oxynitrides, this method's mean error, and its root-mean-square error in a change, were: density 1% low and 5% (45 cases); Young's modulus 18% low and 21% (29 cases); index 1% high and 3% (34 cases); dielectric constant κ 3% low and 37% (76 cases); Tauc gap 13% low and 23% (31 cases, and 1 with no value). Over amorphous materials of all sorts, they were 1% high and 2% for 50 bond lengths, and 1% high and 13% for 53 coordination numbers. No formation energy or thermal conductivity was compared.", "properties": {"density": {"bar": "met", "least_change_taken_as_resolved": "12%"}, "Young's modulus": {"bar": "missed, with an error in a change of 21% (23% among films), against a bar of 11% and 64% for predicting no change", "least_change_taken_as_resolved": "26%"}, "refractive index": {"bar": "missed, with an error in a change of 4.1% among films, against a bar of 3.5% and 19% for predicting no change", "least_change_taken_as_resolved": "7%"}, "dielectric constant κ": {"bar": "missed, with an error in a change of 37% (45% among films), against a bar of 15% and 90% for predicting no change", "least_change_taken_as_resolved": "45%"}, "Tauc gap": {"bar": "missed, with an error in a change of 23%, against a bar of 9% and 39% for predicting no change", "least_change_taken_as_resolved": "26%"}, "mean bond length": {"bar": "missed, with an error in a change of 2.7% among films, against a bar of 2% and 22% for predicting no change", "least_change_taken_as_resolved": "4%"}, "mean coordination number": {"bar": "missed, with an error in a change of 13% (15% among films), against a bar of 10% and 69% for predicting no change", "least_change_taken_as_resolved": "17%"}}}, "density_g_per_cm3": {"mean": 2.961, "standard_error": 0.024, "cells": 6}, "youngs_modulus_gpa": {"mean": 207.634, "standard_error": 4.553, "cells": 6}, "refractive_index": {"mean": 1.91, "standard_error": 0.008, "cells": 4}, "static_dielectric_constant": {"mean": 8.134, "standard_error": 0.15, "cells": 4}, "tauc_gap_ev": {"mean": 4.737, "standard_error": 0.124, "cells": 4}, "mean_coordination": {"mean": 4.04, "standard_error": 0.014, "cells": 6}, "mean_bond_length_angstrom": {"mean": 1.744, "standard_error": 0.002, "cells": 6}, "formation_energy_ev_per_atom": {"mean": -1.622, "standard_error": 0.011, "cells": 6}, "reuss_lower_bound_on_youngs_modulus_gpa": 201.328, "neighbours": {"Al": {"N": {"number": 3.085, "median_distance_angstrom": 1.896}, "O": {"number": 1.213, "median_distance_angstrom": 1.804}}, "N": {"Al": {"number": 0.592, "median_distance_angstrom": 1.896}, "Si": {"number": 2.522, "median_distance_angstrom": 1.733}}, "O": {"Al": {"number": 0.543, "median_distance_angstrom": 1.804}, "Si": {"number": 1.733, "median_distance_angstrom": 1.641}}, "Si": {"N": {"number": 3.075, "median_distance_angstrom": 1.733}, "O": {"number": 0.905, "median_distance_angstrom": 1.641}}}, "spectrum": {"note": "Near and below the gap it includes the defect states that so fast a quench leaves.", "photon_energy_ev": [3.7, 4.2, 4.7, 5.2, 5.7, 6.2, 6.7, 7.2, 7.7], "epsilon_2": [0.0, 0.009, 0.055, 0.15, 0.32, 0.674, 0.982, 1.597, 2.071]}, "notes_on_the_results": {"remarks": ["HSE06's highest filled and lowest empty levels at Γ, which may be a defect's, lie 4.36, 4.52, 4.05, 4.30 eV apart in the cells. It puts the six levels on each side of the gap 0.92 eV further apart, on average, than r²SCAN does.", "Tauc's line is fitted to the cells' mean r²SCAN spectrum of independent electrons, raised by that much, where α is 30,000 to 200,000 cm⁻¹. α first reaches 10,000 cm⁻¹ at 4.90 eV and 100,000 cm⁻¹ at 6.30 eV.", "The cells' own indices are 1.929, 1.909, 1.890, 1.912, and those cells' mean density is 2.974 g/cm³."]}, "run_times": ["melt and quench on the learned potential PET-MAD-S 1.6 (with VASP's single points, to correct its pressure), 6 runs (99 to 101 atoms): 2,594 to 6,367 s each on 4 vCPUs (AMD EPYC, Intel Xeon).", "r²SCAN+rVV10 relaxation in VASP, 6 runs (99 to 101 atoms): 136 to 320 s each on 16 vCPUs (AMD EPYC, Intel Xeon).", "r²SCAN response to a field in VASP, 4 runs (99 to 101 atoms): 348 to 552 s each on 16 vCPUs (Intel Xeon).", "r²SCAN+rVV10 force constants in VASP, 4 runs (99 to 101 atoms): 296 to 476 s each on 16 vCPUs (AMD EPYC, Intel Xeon).", "r²SCAN+rVV10 elastic constants in VASP, 6 runs (99 to 101 atoms): 461 to 854 s each on 16 vCPUs (AMD EPYC, Intel Xeon).", "HSE06 levels in VASP, 4 runs (99 to 101 atoms): 78 to 122 s each on 16 vCPUs (Intel Xeon).", "r²SCAN optical spectrum in VASP, 4 runs (99 to 101 atoms): 352 to 514 s each on 16 vCPUs (Intel Xeon)."]}